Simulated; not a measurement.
{"material": "amorphous Y₀.₉Ca₀.₁O₁.₄₅ on GaN", "family": "amorphous insulators on GaN and silicon carbide", "design": {"channel": "GaN", "host": "Y", "guest": "Ca", "share": 0.1, "nitrogen": 0}, "what": "one periodic stack of amorphous Y₀.₉Ca₀.₁O₁.₄₅ and GaN(0001), with two interfaces", "formula": "Ca4Ga120Y38H18N120O70", "method": "Quenched from the melt with the learned potential PET-MAD, and partly relaxed in r²SCAN with the channel's inner planes held. The barriers use this stack's line-up, HSE06 edges for the channel, and dielectric-dependent PBE0 edges for the vibrating glass. The channel is two mirrored halves, whose backs are capped with hydrogen and face each other across a gap.", "check_against_measurements": {"summary": "Barriers for holes were compared with 18 photoemission values from three groups, mostly of simple oxides on GaN. A change of insulator within one group's values was 0.63 eV off, against 1.03 eV for predicting no change, but among the metal oxides alone it was hardly better than predicting no change. Barriers for electrons failed the same check (1.6 eV off, no better than no change), and oxynitrides, the interface's own dipole and the other properties are unchecked.", "properties": {"barrier for holes": {"bar": "missed, with an error in a change of 0.63 eV, where 0.5 was allowed and predicting no change gives 1.03", "least_change_taken_as_resolved": "0.65 eV"}}, "failed": {"barrier for electrons": "an error in a change of 1.63 eV, against a bar of 0.50 and 1.60 for predicting no change"}}, "known_limit": "Against 12 measured cases on GaN and SiC, ten of this method's conduction edges were within about 0.8 eV, as often high as low. MgO's was about 3 eV too low, and that of an oxide of Al and Ti 1.5 eV too high. So a change in the barrier for electrons between insulators was no better than predicting none.", "caveats": ["By our own rule, a cell is partly crystallised if its cations' strongest Bragg peak is over half a perfect crystal's. Glassy ones have 0.15 to 0.4 of it, and some lie between.", "The hybrid's gaps of these glasses can miss those of real films by about 2 eV either way. Silica's is 9.9 eV against a measured 8.9 (Afanas'ev and Stesmans, 2000), and MgO's barriers on GaN are 2.3 eV for holes and 0.1 for electrons, against a measured 1.2 and 2.8 (Supardan and colleagues, 2019)."], "quench_ps": 13.8, "partly_crystallised": false, "strongest_bragg_peak_of_the_cations": 0.282, "barriers_ev": {"electrons": 0.841, "holes": 1.482}, "r2scan_gap_at_one_k_point_ev": 2.277, "largest_force_left_ev_angstrom": 0.152, "structure_from_learned_potential": {"lattice_angstrom": [[9.567, 5.524, 0.0], [-9.567, 5.524, 0.0], [0.0, 0.0, 48.252]], "sites_fractional": [["Ga", 0.0068, 0.505, 0.5818], ["Ga", 0.1681, 0.8427, 0.5815], ["Ga", 0.9959, 0.9981, 0.581], ["Ga", 0.1769, 0.3343, 0.5791], ["Ga", 0.3331, 0.6715, 0.5835], ["Ga", 0.3366, 0.1701, 0.5811], ["Ga", 0.5051, 0.5087, 0.5805], ["Ga", 0.6676, 0.8378, 0.5821], ["Ga", 0.5045, 0.0033, 0.5811], ["Ga", 0.6643, 0.3333, 0.5815], ["Ga", 0.8382, 0.6638, 0.5823], ["Ga", 0.8391, 0.1763, 0.5823], ["N", 0.1686, 0.6737, 0.5689], ["N", 0.3379, 0.004, 0.5681], ["N", 0.1665, 0.1623, 0.5674], ["N", 0.3379, 0.5089, 0.5679], ["N", 0.5005, 0.8339, 0.5686], ["N", 0.501, 0.3386, 0.5679], ["N", 0.6753, 0.6744, 0.5686], ["N", 0.8322, 0.0054, 0.5686], ["N", 0.6707, 0.1702, 0.5681], ["N", 0.8362, 0.4971, 0.5685], ["N", 0.9984, 0.8328, 0.5679], ["N", 0.0086, 0.3394, 0.5684], ["Ga", 0.1672, 0.6676, 0.5282], ["Ga", 0.3339, 0.0003, 0.5277], ["Ga", 0.1665, 0.1654, 0.5273], ["Ga", 0.3343, 0.5021, 0.5276], ["Ga", 0.4999, 0.8329, 0.5281], ["Ga", 0.5001, 0.3339, 0.5276], ["Ga", 0.6685, 0.6683, 0.528], ["Ga", 0.8329, 0.0007, 0.528], ["Ga", 0.6674, 0.1671, 0.5278], ["Ga", 0.8338, 0.4996, 0.5279], ["Ga", 0.9995, 0.8329, 0.5277], ["Ga", 0.0007, 0.3341, 0.5278], ["N", 0.0, 0.5, 0.5144], ["N", 0.1667, 0.8333, 0.5144], ["N", 0.0, 0.0, 0.5144], ["N", 0.1667, 0.3333, 0.5144], ["N", 0.3333, 0.6667, 0.5144], ["N", 0.3333, 0.1667, 0.5144], ["N", 0.5, 0.5, 0.5144], ["N", 0.6667, 0.8333, 0.5144], ["N", 0.5, 0.0, 0.5144], ["N", 0.6667, 0.3333, 0.5144], ["N", 0.8333, 0.6667, 0.5144], ["N", 0.8333, 0.1667, 0.5144], ["Ga", 0.0, 0.5, 0.4738], ["Ga", 0.1667, 0.8333, 0.4738], ["Ga", 0.0, 0.0, 0.4738], ["Ga", 0.1667, 0.3333, 0.4738], ["Ga", 0.3333, 0.6667, 0.4738], ["Ga", 0.3333, 0.1667, 0.4738], ["Ga", 0.5, 0.5, 0.4738], ["Ga", 0.6667, 0.8333, 0.4738], ["Ga", 0.5, 0.0, 0.4738], ["Ga", 0.6667, 0.3333, 0.4738], ["Ga", 0.8333, 0.6667, 0.4738], ["Ga", 0.8333, 0.1667, 0.4738], ["N", 0.1667, 0.6667, 0.4606], ["N", 0.3333, 1.0, 0.4606], ["N", 0.1667, 0.1667, 0.4606], ["N", 0.3333, 0.5, 0.4606], ["N", 0.5, 0.8333, 0.4606], ["N", 0.5, 0.3333, 0.4606], ["N", 0.6667, 0.6667, 0.4606], ["N", 0.8333, 1.0, 0.4606], ["N", 0.6667, 0.1667, 0.4606], ["N", 0.8333, 0.5, 0.4606], ["N", 0.0, 0.8333, 0.4606], ["N", 1.0, 0.3333, 0.4606], ["Ga", 0.1667, 0.6667, 0.42], ["Ga", 0.3333, 1.0, 0.42], ["Ga", 0.1667, 0.1667, 0.42], ["Ga", 0.3333, 0.5, 0.42], ["Ga", 0.5, 0.8333, 0.42], ["Ga", 0.5, 0.3333, 0.42], ["Ga", 0.6667, 0.6667, 0.42], ["Ga", 0.8333, 1.0, 0.42], ["Ga", 0.6667, 0.1667, 0.42], ["Ga", 0.8333, 0.5, 0.42], ["Ga", 0.0, 0.8333, 0.42], ["Ga", 1.0, 0.3333, 0.42], ["N", 0.0, 0.5, 0.4067], ["N", 0.1667, 0.8333, 0.4067], ["N", 0.0, 0.0, 0.4067], ["N", 0.1667, 0.3333, 0.4067], ["N", 0.3333, 0.6667, 0.4067], ["N", 0.3333, 0.1667, 0.4067], ["N", 0.5, 0.5, 0.4067], ["N", 0.6667, 0.8333, 0.4067], ["N", 0.5, 0.0, 0.4067], ["N", 0.6667, 0.3333, 0.4067], ["N", 0.8333, 0.6667, 0.4067], ["N", 0.8333, 0.1667, 0.4067], ["Ga", 0.0, 0.5, 0.3662], ["Ga", 0.1667, 0.8333, 0.3662], ["Ga", 0.0, 0.0, 0.3662], ["Ga", 0.1667, 0.3333, 0.3662], ["Ga", 0.3333, 0.6667, 0.3662], ["Ga", 0.3333, 0.1667, 0.3662], ["Ga", 0.5, 0.5, 0.3662], ["Ga", 0.6667, 0.8333, 0.3662], ["Ga", 0.5, 0.0, 0.3662], ["Ga", 0.6667, 0.3333, 0.3662], ["Ga", 0.8333, 0.6667, 0.3662], ["Ga", 0.8333, 0.1667, 0.3662], ["N", 0.1667, 0.6667, 0.3529], ["N", 0.3333, 1.0, 0.3529], ["N", 0.1667, 0.1667, 0.3529], ["N", 0.3333, 0.5, 0.3529], ["N", 0.5, 0.8333, 0.3529], ["N", 0.5, 0.3333, 0.3529], ["N", 0.6667, 0.6667, 0.3529], ["N", 0.8333, 1.0, 0.3529], ["N", 0.6667, 0.1667, 0.3529], ["N", 0.8333, 0.5, 0.3529], ["N", 0.0, 0.8333, 0.3529], ["N", 1.0, 0.3333, 0.3529], ["H", 0.3333, 1.0, 0.3318], ["H", 0.1667, 0.1667, 0.3318], ["H", 0.3333, 0.5, 0.3318], ["H", 0.5, 0.8333, 0.3318], ["H", 0.6667, 0.6667, 0.3318], ["H", 0.6667, 0.1667, 0.3318], ["H", 0.8333, 0.5, 0.3318], ["H", 0.0, 0.8333, 0.3318], ["H", 1.0, 0.3333, 0.3318], ["Ga", 0.0033, 0.5062, 0.0094], ["Ga", 0.1667, 0.8326, 0.998], ["Ga", 0.0122, 0.0005, 0.0022], ["Ga", 0.1592, 0.3286, 0.001], ["Ga", 0.3417, 0.6581, 0.997], ["Ga", 0.3436, 0.1781, 0.9992], ["Ga", 0.5133, 0.5021, 0.0005], ["Ga", 0.6689, 0.8338, 0.9985], ["Ga", 0.4915, 0.9906, 0.9982], ["Ga", 0.6805, 0.335, 0.9985], ["Ga", 0.8365, 0.6758, 0.9987], ["Ga", 0.8286, 0.1547, 0.0001], ["N", 0.1767, 0.6687, 0.0125], ["N", 0.3314, 0.0022, 0.012], ["N", 0.1754, 0.1736, 0.0147], ["N", 0.3358, 0.4921, 0.0126], ["N", 0.4991, 0.8287, 0.0127], ["N", 0.5147, 0.3364, 0.0135], ["N", 0.6707, 0.6711, 0.0139], ["N", 0.8395, 0.9969, 0.0135], ["N", 0.6634, 0.1593, 0.0121], ["N", 0.8365, 0.5076, 0.0139], ["N", 0.0047, 0.8303, 0.0143], ["N", 0.9928, 0.3313, 0.0138], ["Ga", 0.1717, 0.6708, 0.0541], ["Ga", 0.3332, 0.0008, 0.0528], ["Ga", 0.1686, 0.1676, 0.0543], ["Ga", 0.3342, 0.4995, 0.0532], ["Ga", 0.5003, 0.8329, 0.053], ["Ga", 0.5015, 0.3336, 0.0536], ["Ga", 0.6673, 0.6679, 0.0537], ["Ga", 0.8335, 0.9985, 0.0537], ["Ga", 0.6653, 0.1653, 0.053], ["Ga", 0.8304, 0.501, 0.0547], ["Ga", 0.0005, 0.8322, 0.054], ["Ga", 0.9989, 0.3306, 0.055], ["N", 0.0, 0.5, 0.0671], ["N", 0.1667, 0.8333, 0.0671], ["N", 0.0, 0.0, 0.0671], ["N", 0.1667, 0.3333, 0.0671], ["N", 0.3333, 0.6667, 0.0671], ["N", 0.3333, 0.1667, 0.0671], ["N", 0.5, 0.5, 0.0671], ["N", 0.6667, 0.8333, 0.0671], ["N", 0.5, 0.0, 0.0671], ["N", 0.6667, 0.3333, 0.0671], ["N", 0.8333, 0.6667, 0.0671], ["N", 0.8333, 0.1667, 0.0671], ["Ga", 0.0, 0.5, 0.1076], ["Ga", 0.1667, 0.8333, 0.1076], ["Ga", 0.0, 0.0, 0.1076], ["Ga", 0.1667, 0.3333, 0.1076], ["Ga", 0.3333, 0.6667, 0.1076], ["Ga", 0.3333, 0.1667, 0.1076], ["Ga", 0.5, 0.5, 0.1076], ["Ga", 0.6667, 0.8333, 0.1076], ["Ga", 0.5, 0.0, 0.1076], ["Ga", 0.6667, 0.3333, 0.1076], ["Ga", 0.8333, 0.6667, 0.1076], ["Ga", 0.8333, 0.1667, 0.1076], ["N", 0.1667, 0.6667, 0.1209], ["N", 0.3333, 1.0, 0.1209], ["N", 0.1667, 0.1667, 0.1209], ["N", 0.3333, 0.5, 0.1209], ["N", 0.5, 0.8333, 0.1209], ["N", 0.5, 0.3333, 0.1209], ["N", 0.6667, 0.6667, 0.1209], ["N", 0.8333, 1.0, 0.1209], ["N", 0.6667, 0.1667, 0.1209], ["N", 0.8333, 0.5, 0.1209], ["N", 0.0, 0.8333, 0.1209], ["N", 1.0, 0.3333, 0.1209], ["Ga", 0.1667, 0.6667, 0.1615], ["Ga", 0.3333, 1.0, 0.1615], ["Ga", 0.1667, 0.1667, 0.1615], ["Ga", 0.3333, 0.5, 0.1615], ["Ga", 0.5, 0.8333, 0.1615], ["Ga", 0.5, 0.3333, 0.1615], ["Ga", 0.6667, 0.6667, 0.1615], ["Ga", 0.8333, 1.0, 0.1615], ["Ga", 0.6667, 0.1667, 0.1615], ["Ga", 0.8333, 0.5, 0.1615], ["Ga", 0.0, 0.8333, 0.1615], ["Ga", 1.0, 0.3333, 0.1615], ["N", 0.0, 0.5, 0.1747], ["N", 0.1667, 0.8333, 0.1747], ["N", 0.0, 0.0, 0.1747], ["N", 0.1667, 0.3333, 0.1747], ["N", 0.3333, 0.6667, 0.1747], ["N", 0.3333, 0.1667, 0.1747], ["N", 0.5, 0.5, 0.1747], ["N", 0.6667, 0.8333, 0.1747], ["N", 0.5, 0.0, 0.1747], ["N", 0.6667, 0.3333, 0.1747], ["N", 0.8333, 0.6667, 0.1747], ["N", 0.8333, 0.1667, 0.1747], ["Ga", 0.0, 0.5, 0.2153], ["Ga", 0.1667, 0.8333, 0.2153], ["Ga", 0.0, 0.0, 0.2153], ["Ga", 0.1667, 0.3333, 0.2153], ["Ga", 0.3333, 0.6667, 0.2153], ["Ga", 0.3333, 0.1667, 0.2153], ["Ga", 0.5, 0.5, 0.2153], ["Ga", 0.6667, 0.8333, 0.2153], ["Ga", 0.5, 0.0, 0.2153], ["Ga", 0.6667, 0.3333, 0.2153], ["Ga", 0.8333, 0.6667, 0.2153], ["Ga", 0.8333, 0.1667, 0.2153], ["N", 0.1667, 0.6667, 0.2286], ["N", 0.3333, 1.0, 0.2286], ["N", 0.1667, 0.1667, 0.2286], ["N", 0.3333, 0.5, 0.2286], ["N", 0.5, 0.8333, 0.2286], ["N", 0.5, 0.3333, 0.2286], ["N", 0.6667, 0.6667, 0.2286], ["N", 0.8333, 1.0, 0.2286], ["N", 0.6667, 0.1667, 0.2286], ["N", 0.8333, 0.5, 0.2286], ["N", 0.0, 0.8333, 0.2286], ["N", 1.0, 0.3333, 0.2286], ["H", 0.3333, 1.0, 0.2497], ["H", 0.1667, 0.1667, 0.2497], ["H", 0.3333, 0.5, 0.2497], ["H", 0.5, 0.8333, 0.2497], ["H", 0.6667, 0.6667, 0.2497], ["H", 0.6667, 0.1667, 0.2497], ["H", 0.8333, 0.5, 0.2497], ["H", 0.0, 0.8333, 0.2497], ["H", 1.0, 0.3333, 0.2497], ["O", 0.1193, 0.8809, 0.8256], ["Y", 0.2399, 0.0265, 0.9389], ["Y", 0.9482, 0.3597, 0.9467], ["O", 0.2624, 0.2429, 0.7282], ["Y", 0.5988, 0.3542, 0.9302], ["O", 0.8378, 0.7052, 0.9618], ["O", 0.6648, 0.8423, 0.9609], ["Y", 0.4896, 0.0297, 0.8788], ["O", 0.6611, 0.8422, 0.6218], ["O", 0.3465, 0.9368, 0.6671], ["O", 0.9528, 0.1791, 0.8196], ["O", 0.1579, 0.8683, 0.6195], ["Ca", 0.3123, 0.3111, 0.7712], ["Y", 0.3845, 0.379, 0.6456], ["Y", 0.6645, 0.6827, 0.9339], ["O", 0.7908, 0.8462, 0.6735], ["O", 0.1963, 0.4369, 0.8677], ["Y", 0.1017, 0.0756, 0.817], ["O", 0.2861, 0.3048, 0.8245], ["O", 0.8345, 0.6292, 0.6202], ["O", 0.8834, 0.1249, 0.7253], ["O", 0.8353, 0.1409, 0.9619], ["Y", 0.1479, 0.417, 0.8233], ["Y", 0.6456, 0.0096, 0.9343], ["O", 0.753, 0.5577, 0.9149], ["O", 0.9556, 0.4217, 0.8397], ["O", 0.2875, 0.693, 0.6826], ["Y", 0.7499, 0.2197, 0.7048], ["O", 0.0261, 0.5139, 0.6217], ["O", 0.9454, 0.6256, 0.6742], ["O", 0.249, 0.4186, 0.6725], ["Y", 0.7497, 0.4236, 0.7687], ["O", 0.5611, 0.544, 0.6793], ["O", 0.7049, 0.1114, 0.8599], ["O", 0.461, 0.0277, 0.8267], ["Y", 0.0729, 0.3559, 0.6414], ["O", 0.3708, 0.1543, 0.8672], ["O", 0.3369, 0.6156, 0.9598], ["O", 0.0772, 0.5667, 0.9264], ["Y", 0.4999, 0.1513, 0.6474], ["Ca", 0.9906, 0.6367, 0.8272], ["O", 0.1612, 0.8136, 0.9598], ["O", 0.5947, 0.1699, 0.9132], ["O", 0.2137, 0.3312, 0.6162], ["O", 0.9412, 0.3463, 0.6777], ["O", 0.6598, 0.3571, 0.8117], ["Y", 0.0063, 0.8259, 0.7579], ["Y", 0.9676, 0.695, 0.9275], ["O", 0.6474, 0.3187, 0.6195], ["Y", 0.8354, 0.0299, 0.646], ["O", 0.9742, 0.9855, 0.6188], ["Y", 0.128, 0.914, 0.8745], ["Y", 0.2836, 0.295, 0.8777], ["Y", 0.8849, 0.107, 0.8737], ["O", 0.4893, 0.86, 0.9059], ["O", 0.4573, 0.9552, 0.9609], ["Y", 0.8269, 0.4449, 0.6446], ["Y", 0.1599, 0.72, 0.646], ["O", 0.3818, 0.2247, 0.9613], ["Y", 0.445, 0.22, 0.8249], ["Ca", 0.1286, 0.5712, 0.7649], ["O", 0.5228, 0.5369, 0.6181], ["Y", 0.4878, 0.8495, 0.6473], ["O", 0.803, 0.2582, 0.7772], ["Y", 0.042, 0.4859, 0.8828], ["Y", 0.3832, 0.5822, 0.7023], ["O", 0.0291, 0.907, 0.9147], ["Y", 0.7474, 0.8962, 0.7125], ["Y", 0.7549, 0.5633, 0.7057], ["O", 0.2808, 0.9203, 0.9041], ["O", 0.3492, 0.1981, 0.6716], ["Y", 0.7016, 0.6834, 0.6421], ["O", 0.2976, 0.1061, 0.7911], ["O", 0.8698, 0.2081, 0.6203], ["O", 0.0291, 0.6815, 0.8754], ["O", 0.9478, 0.2762, 0.9063], ["O", 0.3205, 0.6922, 0.6217], ["O", 0.6582, 0.3293, 0.6794], ["Y", 0.4539, 0.2586, 0.7115], ["O", 0.0751, 0.0188, 0.9671], ["O", 0.0681, 0.0775, 0.8621], ["Y", 0.3249, 0.3974, 0.9446], ["O", 0.8543, 0.4491, 0.7271], ["O", 0.7991, 0.9704, 0.9086], ["O", 0.1381, 0.3608, 0.7783], ["O", 0.3434, 0.1736, 0.6195], ["Y", 0.9831, 0.0791, 0.9355], ["Y", 0.2917, 0.8945, 0.8007], ["O", 0.7513, 0.3608, 0.9626], ["O", 0.9885, 0.9974, 0.7768], ["O", 0.5401, 0.509, 0.9624], ["O", 0.195, 0.2009, 0.918], ["O", 0.9325, 0.6284, 0.7796], ["O", 0.521, 0.7968, 0.7195], ["O", 0.5182, 0.0069, 0.6191], ["O", 0.4526, 0.4382, 0.9083], ["O", 0.191, 0.482, 0.7259], ["O", 0.199, 0.6518, 0.8074], ["Ca", 0.0542, 0.5441, 0.7024], ["O", 0.6674, 0.0268, 0.6761], ["Y", 0.7691, 0.2376, 0.8232], ["Y", 0.9401, 0.1734, 0.7718], ["Y", 0.3825, 0.8906, 0.7126], ["O", 0.5924, 0.4323, 0.7399], ["O", 0.0431, 0.1431, 0.6659], ["O", 0.2111, 0.8137, 0.7477], ["Y", 0.3114, 0.7659, 0.9337], ["Y", 0.1558, 0.0395, 0.6441], ["Y", 0.1057, 0.2617, 0.705], ["O", 0.5229, 0.1107, 0.7214], ["O", 0.8389, 0.764, 0.7286], ["O", 0.1145, 0.3172, 0.9634]]}, "structure_after_r2scan": {"lattice_angstrom": [[9.567, 5.524, 0.0], [-9.567, 5.524, 0.0], [0.0, 0.0, 48.252]], "sites_fractional": [["Ga", 0.0022, 0.5027, 0.5819], ["Ga", 0.1652, 0.8433, 0.581], ["Ga", 0.9912, 0.996, 0.5804], ["Ga", 0.1735, 0.333, 0.5801], ["Ga", 0.3325, 0.6701, 0.5831], ["Ga", 0.3346, 0.1694, 0.581], ["Ga", 0.5038, 0.5059, 0.5815], ["Ga", 0.6649, 0.8346, 0.5816], ["Ga", 0.5021, 0.0009, 0.5808], ["Ga", 0.6611, 0.33, 0.5817], ["Ga", 0.835, 0.6626, 0.5822], ["Ga", 0.8368, 0.1751, 0.5815], ["N", 0.1664, 0.6727, 0.5694], ["N", 0.3361, 0.0035, 0.5679], ["N", 0.1638, 0.1617, 0.5677], ["N", 0.3364, 0.5062, 0.5685], ["N", 0.4982, 0.832, 0.5682], ["N", 0.4993, 0.3373, 0.5679], ["N", 0.6717, 0.6712, 0.5685], ["N", 0.8285, 0.0036, 0.5681], ["N", 0.6679, 0.1684, 0.5679], ["N", 0.8327, 0.495, 0.5685], ["N", 0.9953, 0.8316, 0.5675], ["N", 0.0072, 0.3393, 0.5683], ["Ga", 0.1669, 0.6675, 0.5283], ["Ga", 0.3339, 0.0006, 0.5276], ["Ga", 0.1663, 0.1657, 0.5275], ["Ga", 0.3343, 0.5016, 0.528], ["Ga", 0.4997, 0.8328, 0.5279], ["Ga", 0.5001, 0.334, 0.5277], ["Ga", 0.6678, 0.6676, 0.528], ["Ga", 0.8322, 0.0004, 0.5278], ["Ga", 0.667, 0.167, 0.5277], ["Ga", 0.8332, 0.4992, 0.528], ["Ga", 0.999, 0.8327, 0.5275], ["Ga", 0.001, 0.3343, 0.5278], ["N", 0.0, 0.5, 0.5144], ["N", 0.1667, 0.8333, 0.5144], ["N", 0.0, 0.0, 0.5144], ["N", 0.1667, 0.3333, 0.5144], ["N", 0.3333, 0.6667, 0.5144], ["N", 0.3333, 0.1667, 0.5144], ["N", 0.5, 0.5, 0.5144], ["N", 0.6667, 0.8333, 0.5144], ["N", 0.5, 0.0, 0.5144], ["N", 0.6667, 0.3333, 0.5144], ["N", 0.8333, 0.6667, 0.5144], ["N", 0.8333, 0.1667, 0.5144], ["Ga", 0.0, 0.5, 0.4738], ["Ga", 0.1667, 0.8333, 0.4738], ["Ga", 0.0, 0.0, 0.4738], ["Ga", 0.1667, 0.3333, 0.4738], ["Ga", 0.3333, 0.6667, 0.4738], ["Ga", 0.3333, 0.1667, 0.4738], ["Ga", 0.5, 0.5, 0.4738], ["Ga", 0.6667, 0.8333, 0.4738], ["Ga", 0.5, 0.0, 0.4738], ["Ga", 0.6667, 0.3333, 0.4738], ["Ga", 0.8333, 0.6667, 0.4738], ["Ga", 0.8333, 0.1667, 0.4738], ["N", 0.1667, 0.6667, 0.4606], ["N", 0.3333, 1.0, 0.4606], ["N", 0.1667, 0.1667, 0.4606], ["N", 0.3333, 0.5, 0.4606], ["N", 0.5, 0.8333, 0.4606], ["N", 0.5, 0.3333, 0.4606], ["N", 0.6667, 0.6667, 0.4606], ["N", 0.8333, 1.0, 0.4606], ["N", 0.6667, 0.1667, 0.4606], ["N", 0.8333, 0.5, 0.4606], ["N", 0.0, 0.8333, 0.4606], ["N", 1.0, 0.3333, 0.4606], ["Ga", 0.1667, 0.6667, 0.42], ["Ga", 0.3333, 1.0, 0.42], ["Ga", 0.1667, 0.1667, 0.42], ["Ga", 0.3333, 0.5, 0.42], ["Ga", 0.5, 0.8333, 0.42], ["Ga", 0.5, 0.3333, 0.42], ["Ga", 0.6667, 0.6667, 0.42], ["Ga", 0.8333, 1.0, 0.42], ["Ga", 0.6667, 0.1667, 0.42], ["Ga", 0.8333, 0.5, 0.42], ["Ga", 0.0, 0.8333, 0.42], ["Ga", 1.0, 0.3333, 0.42], ["N", 0.0, 0.5, 0.4067], ["N", 0.1667, 0.8333, 0.4067], ["N", 0.0, 0.0, 0.4067], ["N", 0.1667, 0.3333, 0.4067], ["N", 0.3333, 0.6667, 0.4067], ["N", 0.3333, 0.1667, 0.4067], ["N", 0.5, 0.5, 0.4067], ["N", 0.6667, 0.8333, 0.4067], ["N", 0.5, 0.0, 0.4067], ["N", 0.6667, 0.3333, 0.4067], ["N", 0.8333, 0.6667, 0.4067], ["N", 0.8333, 0.1667, 0.4067], ["Ga", 0.0, 0.5, 0.3662], ["Ga", 0.1667, 0.8333, 0.3662], ["Ga", 0.0, 0.0, 0.3662], ["Ga", 0.1667, 0.3333, 0.3662], ["Ga", 0.3333, 0.6667, 0.3662], ["Ga", 0.3333, 0.1667, 0.3662], ["Ga", 0.5, 0.5, 0.3662], ["Ga", 0.6667, 0.8333, 0.3662], ["Ga", 0.5, 0.0, 0.3662], ["Ga", 0.6667, 0.3333, 0.3662], ["Ga", 0.8333, 0.6667, 0.3662], ["Ga", 0.8333, 0.1667, 0.3662], ["N", 0.1667, 0.6667, 0.3529], ["N", 0.3333, 1.0, 0.3529], ["N", 0.1667, 0.1667, 0.3529], ["N", 0.3333, 0.5, 0.3529], ["N", 0.5, 0.8333, 0.3529], ["N", 0.5, 0.3333, 0.3529], ["N", 0.6667, 0.6667, 0.3529], ["N", 0.8333, 1.0, 0.3529], ["N", 0.6667, 0.1667, 0.3529], ["N", 0.8333, 0.5, 0.3529], ["N", 0.0, 0.8333, 0.3529], ["N", 1.0, 0.3333, 0.3529], ["H", 0.3333, 1.0, 0.3318], ["H", 0.1667, 0.1667, 0.3318], ["H", 0.3333, 0.5, 0.3318], ["H", 0.5, 0.8333, 0.3318], ["H", 0.6667, 0.6667, 0.3318], ["H", 0.6667, 0.1667, 0.3318], ["H", 0.8333, 0.5, 0.3318], ["H", 0.0, 0.8333, 0.3318], ["H", 1.0, 0.3333, 0.3318], ["Ga", 0.0013, 0.5048, 0.0095], ["Ga", 0.1631, 0.8306, 0.9982], ["Ga", 0.0091, 0.9989, 0.0024], ["Ga", 0.1559, 0.3268, 0.0008], ["Ga", 0.3387, 0.6558, 0.9972], ["Ga", 0.34, 0.176, 0.999], ["Ga", 0.5092, 0.5004, 0.9994], ["Ga", 0.6664, 0.8332, 0.9989], ["Ga", 0.4879, 0.9881, 0.9986], ["Ga", 0.6772, 0.333, 0.9983], ["Ga", 0.8339, 0.674, 0.9992], ["Ga", 0.8246, 0.1525, 0.0003], ["N", 0.1747, 0.6676, 0.0125], ["N", 0.3283, 0.0009, 0.012], ["N", 0.1727, 0.172, 0.0145], ["N", 0.3331, 0.49, 0.0125], ["N", 0.4966, 0.8269, 0.0129], ["N", 0.5116, 0.3354, 0.0128], ["N", 0.6668, 0.6685, 0.0136], ["N", 0.8373, 0.9961, 0.0137], ["N", 0.6603, 0.1579, 0.0122], ["N", 0.8338, 0.5051, 0.0137], ["N", 0.0019, 0.8289, 0.0145], ["N", 0.9898, 0.3294, 0.0138], ["Ga", 0.1716, 0.6707, 0.0541], ["Ga", 0.3328, 0.0008, 0.0528], ["Ga", 0.1685, 0.1676, 0.0541], ["Ga", 0.3341, 0.4991, 0.0531], ["Ga", 0.4999, 0.8326, 0.0531], ["Ga", 0.5013, 0.3337, 0.0532], ["Ga", 0.6665, 0.6673, 0.0535], ["Ga", 0.8333, 0.9985, 0.0538], ["Ga", 0.6648, 0.1651, 0.053], ["Ga", 0.83, 0.5008, 0.0545], ["Ga", 0.0002, 0.8322, 0.0541], ["Ga", 0.9987, 0.3304, 0.0549], ["N", 0.0, 0.5, 0.0671], ["N", 0.1667, 0.8333, 0.0671], ["N", 0.0, 0.0, 0.0671], ["N", 0.1667, 0.3333, 0.0671], ["N", 0.3333, 0.6667, 0.0671], ["N", 0.3333, 0.1667, 0.0671], ["N", 0.5, 0.5, 0.0671], ["N", 0.6667, 0.8333, 0.0671], ["N", 0.5, 0.0, 0.0671], ["N", 0.6667, 0.3333, 0.0671], ["N", 0.8333, 0.6667, 0.0671], ["N", 0.8333, 0.1667, 0.0671], ["Ga", 0.0, 0.5, 0.1076], ["Ga", 0.1667, 0.8333, 0.1076], ["Ga", 0.0, 0.0, 0.1076], ["Ga", 0.1667, 0.3333, 0.1076], ["Ga", 0.3333, 0.6667, 0.1076], ["Ga", 0.3333, 0.1667, 0.1076], ["Ga", 0.5, 0.5, 0.1076], ["Ga", 0.6667, 0.8333, 0.1076], ["Ga", 0.5, 0.0, 0.1076], ["Ga", 0.6667, 0.3333, 0.1076], ["Ga", 0.8333, 0.6667, 0.1076], ["Ga", 0.8333, 0.1667, 0.1076], ["N", 0.1667, 0.6667, 0.1209], ["N", 0.3333, 1.0, 0.1209], ["N", 0.1667, 0.1667, 0.1209], ["N", 0.3333, 0.5, 0.1209], ["N", 0.5, 0.8333, 0.1209], ["N", 0.5, 0.3333, 0.1209], ["N", 0.6667, 0.6667, 0.1209], ["N", 0.8333, 1.0, 0.1209], ["N", 0.6667, 0.1667, 0.1209], ["N", 0.8333, 0.5, 0.1209], ["N", 0.0, 0.8333, 0.1209], ["N", 1.0, 0.3333, 0.1209], ["Ga", 0.1667, 0.6667, 0.1615], ["Ga", 0.3333, 1.0, 0.1615], ["Ga", 0.1667, 0.1667, 0.1615], ["Ga", 0.3333, 0.5, 0.1615], ["Ga", 0.5, 0.8333, 0.1615], ["Ga", 0.5, 0.3333, 0.1615], ["Ga", 0.6667, 0.6667, 0.1615], ["Ga", 0.8333, 1.0, 0.1615], ["Ga", 0.6667, 0.1667, 0.1615], ["Ga", 0.8333, 0.5, 0.1615], ["Ga", 0.0, 0.8333, 0.1615], ["Ga", 1.0, 0.3333, 0.1615], ["N", 0.0, 0.5, 0.1747], ["N", 0.1667, 0.8333, 0.1747], ["N", 0.0, 0.0, 0.1747], ["N", 0.1667, 0.3333, 0.1747], ["N", 0.3333, 0.6667, 0.1747], ["N", 0.3333, 0.1667, 0.1747], ["N", 0.5, 0.5, 0.1747], ["N", 0.6667, 0.8333, 0.1747], ["N", 0.5, 0.0, 0.1747], ["N", 0.6667, 0.3333, 0.1747], ["N", 0.8333, 0.6667, 0.1747], ["N", 0.8333, 0.1667, 0.1747], ["Ga", 0.0, 0.5, 0.2153], ["Ga", 0.1667, 0.8333, 0.2153], ["Ga", 0.0, 0.0, 0.2153], ["Ga", 0.1667, 0.3333, 0.2153], ["Ga", 0.3333, 0.6667, 0.2153], ["Ga", 0.3333, 0.1667, 0.2153], ["Ga", 0.5, 0.5, 0.2153], ["Ga", 0.6667, 0.8333, 0.2153], ["Ga", 0.5, 0.0, 0.2153], ["Ga", 0.6667, 0.3333, 0.2153], ["Ga", 0.8333, 0.6667, 0.2153], ["Ga", 0.8333, 0.1667, 0.2153], ["N", 0.1667, 0.6667, 0.2286], ["N", 0.3333, 1.0, 0.2286], ["N", 0.1667, 0.1667, 0.2286], ["N", 0.3333, 0.5, 0.2286], ["N", 0.5, 0.8333, 0.2286], ["N", 0.5, 0.3333, 0.2286], ["N", 0.6667, 0.6667, 0.2286], ["N", 0.8333, 1.0, 0.2286], ["N", 0.6667, 0.1667, 0.2286], ["N", 0.8333, 0.5, 0.2286], ["N", 0.0, 0.8333, 0.2286], ["N", 1.0, 0.3333, 0.2286], ["H", 0.3333, 1.0, 0.2497], ["H", 0.1667, 0.1667, 0.2497], ["H", 0.3333, 0.5, 0.2497], ["H", 0.5, 0.8333, 0.2497], ["H", 0.6667, 0.6667, 0.2497], ["H", 0.6667, 0.1667, 0.2497], ["H", 0.8333, 0.5, 0.2497], ["H", 0.0, 0.8333, 0.2497], ["H", 1.0, 0.3333, 0.2497], ["O", 0.075, 0.8508, 0.8262], ["Y", 0.2228, 0.0187, 0.9382], ["Y", 0.9376, 0.3524, 0.9471], ["O", 0.2136, 0.2053, 0.7284], ["Y", 0.5828, 0.3478, 0.9296], ["O", 0.8318, 0.6988, 0.9621], ["O", 0.6646, 0.8448, 0.9614], ["Y", 0.4595, 0.0063, 0.8791], ["O", 0.6556, 0.8324, 0.6208], ["O", 0.3387, 0.9182, 0.6657], ["O", 0.9198, 0.1565, 0.8197], ["O", 0.1535, 0.8706, 0.6189], ["Ca", 0.2831, 0.2814, 0.7707], ["Y", 0.3722, 0.3731, 0.647], ["Y", 0.6685, 0.6898, 0.9347], ["O", 0.7461, 0.8436, 0.6734], ["O", 0.171, 0.4148, 0.8667], ["Y", 0.063, 0.0469, 0.8169], ["O", 0.2515, 0.2727, 0.8237], ["O", 0.8298, 0.629, 0.6197], ["O", 0.8459, 0.1066, 0.7253], ["O", 0.8233, 0.1353, 0.962], ["Y", 0.1148, 0.3898, 0.8227], ["Y", 0.6307, 0.007, 0.9341], ["O", 0.7396, 0.552, 0.9149], ["O", 0.926, 0.3989, 0.8412], ["O", 0.224, 0.6628, 0.6834], ["Y", 0.7178, 0.2088, 0.7041], ["O", 0.0143, 0.5105, 0.622], ["O", 0.8626, 0.6055, 0.6764], ["O", 0.2245, 0.3988, 0.6739], ["Y", 0.7032, 0.3969, 0.77], ["O", 0.5261, 0.5375, 0.6806], ["O", 0.6735, 0.0865, 0.8597], ["O", 0.4118, 0.9855, 0.8286], ["Y", 0.0564, 0.3518, 0.6429], ["O", 0.3261, 0.1182, 0.8669], ["O", 0.3282, 0.6097, 0.9601], ["O", 0.0673, 0.5565, 0.9263], ["Y", 0.4869, 0.1391, 0.6475], ["Ca", 0.947, 0.6086, 0.8283], ["O", 0.1503, 0.808, 0.9602], ["O", 0.5651, 0.1552, 0.9128], ["O", 0.2008, 0.3289, 0.6177], ["O", 0.9124, 0.349, 0.6771], ["O", 0.6178, 0.3199, 0.8125], ["Y", 0.956, 0.7928, 0.7578], ["Y", 0.9563, 0.6829, 0.9275], ["O", 0.6384, 0.3084, 0.6196], ["Y", 0.8221, 0.0272, 0.6445], ["O", 0.9609, 0.9806, 0.618], ["Y", 0.1012, 0.896, 0.8746], ["Y", 0.2551, 0.2713, 0.8772], ["Y", 0.8591, 0.0926, 0.8739], ["O", 0.4733, 0.8508, 0.9067], ["O", 0.4488, 0.9477, 0.9616], ["Y", 0.8101, 0.4403, 0.6453], ["Y", 0.166, 0.7175, 0.6426], ["O", 0.3684, 0.2178, 0.9608], ["Y", 0.4034, 0.1815, 0.8247], ["Ca", 0.0621, 0.524, 0.7649], ["O", 0.5203, 0.5254, 0.6194], ["Y", 0.4952, 0.8501, 0.6478], ["O", 0.7902, 0.2569, 0.7784], ["Y", 0.025, 0.4728, 0.8829], ["Y", 0.335, 0.565, 0.7024], ["O", 0.0055, 0.8914, 0.9151], ["Y", 0.7108, 0.8767, 0.7137], ["Y", 0.695, 0.531, 0.7071], ["O", 0.2526, 0.8962, 0.9046], ["O", 0.3218, 0.1773, 0.6713], ["Y", 0.6969, 0.6753, 0.6441], ["O", 0.2571, 0.0664, 0.7909], ["O", 0.8648, 0.2064, 0.6193], ["O", 0.0046, 0.6623, 0.8755], ["O", 0.9228, 0.2642, 0.9064], ["O", 0.3225, 0.6882, 0.6218], ["O", 0.618, 0.3138, 0.6804], ["Y", 0.4081, 0.2244, 0.7124], ["O", 0.0627, 0.0118, 0.9668], ["O", 0.0341, 0.0543, 0.862], ["Y", 0.3127, 0.3881, 0.9434], ["O", 0.8062, 0.4254, 0.7285], ["O", 0.7781, 0.956, 0.9088], ["O", 0.1071, 0.3312, 0.7779], ["O", 0.3365, 0.1732, 0.6193], ["Y", 0.962, 0.0648, 0.9361], ["Y", 0.2457, 0.8578, 0.8026], ["O", 0.7412, 0.355, 0.9618], ["O", 0.9455, 0.9685, 0.7772], ["O", 0.5292, 0.5053, 0.9609], ["O", 0.1707, 0.1851, 0.9179], ["O", 0.8818, 0.6007, 0.7813], ["O", 0.482, 0.7869, 0.7144], ["O", 0.51, 0.9977, 0.6185], ["O", 0.4287, 0.4044, 0.9064], ["O", 0.1413, 0.4597, 0.7256], ["O", 0.1515, 0.619, 0.8063], ["Ca", 0.0089, 0.5467, 0.704], ["O", 0.6506, 0.0444, 0.6714], ["Y", 0.7433, 0.2194, 0.824], ["Y", 0.9071, 0.1493, 0.7718], ["Y", 0.3349, 0.8665, 0.7107], ["O", 0.5296, 0.391, 0.7434], ["O", 0.0198, 0.1344, 0.666], ["O", 0.1404, 0.7671, 0.7414], ["Y", 0.297, 0.7572, 0.9349], ["Y", 0.1425, 0.039, 0.6425], ["Y", 0.0692, 0.2445, 0.7059], ["O", 0.4848, 0.0836, 0.7211], ["O", 0.7841, 0.7363, 0.73], ["O", 0.1063, 0.3123, 0.9633]]}, "definitions": "The barrier for holes is the channel's valence edge less the insulator's, and that for electrons is the insulator's conduction edge less the channel's. By our own rule, the glass's valence edge passes over one filled level for every 20 anions, which in oxides usually puts it 0.2 to 0.7 eV under the highest, and with nitrogen can put it further. Its conduction edge passes over up to as many empty levels that are spread over fewer than ten atoms.", "run_times": ["r²SCAN and HSE06 on the channel's crystal (4 atoms): 11 s on 16 vCPUs (Intel Xeon).", "melt, quench and vibrations of the glass with PET-MAD, 6 runs (98 atoms): 1,443 to 2,080 s each on 4 vCPUs (AMD EPYC).", "r²SCAN relaxation of the glass in the DFT code, 6 runs (98 atoms): 178 to 761 s each on 16 vCPUs (Intel Xeon).", "levels of the glass in the DFT code, once with HSE06 and twice with dielectric-dependent PBE0, 6 runs (98 atoms): 370 to 592 s each on 16 vCPUs (Intel Xeon).", "melt and quench of the insulator on the channel with PET-MAD, 10 runs (280 atoms): 638 to 1,789 s each on 16 vCPUs (AMD EPYC, Intel Xeon).", "r²SCAN relaxation of the stack in the DFT code, 10 runs (370 atoms): 399 to 943 s each on 16 vCPUs (Intel Xeon)."]}